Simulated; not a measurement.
{"formula": "Na2TeO4", "space_group": "Pbcn", "property": "elastic stiffness", "method": {"name": "r²SCAN, from the stresses under strains of about 1% with the atoms relaxed, at 0 K", "program": "dft", "known_error": "In our tests of r²SCAN on semiconductors and insulators without moments, the bulk modulus was typically 6% from the measured one (167 crystals), and the shear modulus 4%, mostly too high (57)."}, "notes": ["The constants are the independent ones, in Voigt's notation, with x along a and y in the plane of a and b.", "The first three moduli are a polycrystal's, as Hill's means of Reuss's and Voigt's bounds, and they give the sound speeds and the Debye temperature. The hydrostatic bulk modulus is a single crystal's, in the limit of zero pressure. The minimum conductivity is Cahill's estimate of what vibrations alone would carry in the same solid fully disordered, at high temperature, and isn't the crystal's.", "An elastically stable crystal can still have unstable vibrations.", "The values leave out spin–orbit coupling.", "The remaining notes are on the crystal's structure and ground state.", "The gap in r²SCAN is typically 20 to 30% too narrow, by our tests."], "structure": {"cell": {"a": 5.736, "b": 12.151, "c": 5.214}, "sites": [["Na", "4c", 0, 0.1415, 0.25], ["Na", "4c", 0, 0.7247, 0.25], ["Te", "4c", 0, 0.4282, 0.25], ["O", "8d", 0.1791, 0.4494, 0.5716], ["O", "8d", 0.2024, 0.3256, 0.1119]], "relaxed_in": "r²SCAN", "starting_structure": "a measured one from the Crystallography Open Database"}, "values": {"bulk_modulus_GPa": 72.5, "shear_modulus_GPa": 34.9, "young_modulus_GPa": 90.2, "poisson_ratio": 0.29, "elastically_stable": true, "elastic_constants_GPa": {"C11": 102, "C12": 46.1, "C13": 23.7, "C22": 117, "C23": 62.9, "C33": 194, "C44": 46.1, "C55": 18.6, "C66": 32.3}, "density_g_per_cm3": 4.34, "hydrostatic_bulk_modulus_GPa": 69.8, "bulk_modulus_bounds_GPa": [69.8, 75.3], "shear_modulus_bounds_GPa": [31.7, 38.0], "universal_anisotropy_index": 1.1, "bulk_over_shear_modulus": 2.08, "young_moduli_along_x_y_z_GPa": [83.2, 81.2, 160], "linear_compressibilities_along_x_y_z_per_TPa": [7.3, 4.12, 2.92], "longitudinal_sound_speed_km_per_s": 5.24, "transverse_sound_speed_km_per_s": 2.83, "mean_sound_speed_km_per_s": 3.16, "debye_temperature_K": 401, "minimum_lattice_thermal_conductivity_W_per_m_K": 1.1}, "measured": ["Measured: density 4.28 g/cm³ (orthorhombic, measured density)."], "ground_state": {"method": "r²SCAN", "program": "dft", "energy_above_hull_meV_per_atom": 0, "magnetic_order": "none"}, "run_times": {"this_property": ["r²SCAN relaxation in a fixed cell for the elastic constants, 4 runs (28 atoms, 60 k-points): from 3 s (2 steps) to 4 s (6 steps) on one H100 GPU, summing to 14 s.", "r²SCAN relaxation in a fixed cell for the elastic constants, 3 runs (28 atoms, 60 k-points): from 46 s (6 steps) to 1.7 min (5 steps) on 4 vCPUs, summing to 3.2 min.", "Together these used 13 vCPU-minutes and 14 s of an H100."]}}